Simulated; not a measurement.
{"formula": "C14H10Br2Cu2N4", "space_group": "P2_1/c", "property": "Bader charges", "method": {"name": "r²SCAN+rVV10, with Bader's analysis of the density", "program": "our DFT code", "known_error": "In our tests on over 100 crystals, our DFT code's and VASP's mean charges of an element differed by 0.01 e in the median, and by about 0.3 e at most, in perchlorates, where our DFT code's match a calculation with all the electrons."}, "notes": ["Sites are numbered by element in the order of the structure's list, and are given only where an element's atoms differ by 0.05 e or more.", "A Bader charge is not an oxidation state: in a salt it's usually smaller, and in an alloy it also counts how the atoms share the space.", "Our own script averages the atoms' charges, and gives any maximum of the density on a bond between two like atoms of a non-metal or metalloid to those atoms.", "The remaining notes are on the crystal's structure and ground state.", "r²SCAN binds monovalent Cu in halides too weakly against divalent Cu and the metal, by 0.3 to 0.5 eV for each Cu atom in our tests against measurement. So it makes the real CuCl, CuBr and CuI unstable, and halides with less Cu too stable.", "r²SCAN+rVV10 puts Cu's and Ag's filled d levels too high, so such a compound's gap is typically 0.6 to 1.1 eV too narrow, and can close."], "structure": {"cell": {"a": 7.016, "b": 17.847, "c": 6.548, "beta": 117.28}, "sites": [["Cu", "4e", 0.1579, 0.2337, 0.052], ["C", "4e", 0.0613, 0.5968, 0.6789], ["C", "4e", 0.1309, 0.6447, 0.0898], ["C", "4e", 0.1833, 0.5516, 0.8646], ["C", "4e", 0.2275, 0.577, 0.0834], ["C", "4e", 0.3666, 0.5379, 0.2961], ["C", "4e", 0.3892, 0.0401, 0.7979], ["C", "4e", 0.48, 0.5777, 0.5017], ["N", "4e", -0.022, 0.6627, 0.6962], ["N", "4e", 0.0087, 0.6851, 0.9054], ["H", "4e", 0.0272, 0.5816, 0.505], ["H", "4e", 0.1488, 0.6683, 0.2503], ["H", "4e", 0.2503, 0.4998, 0.8392], ["H", "4e", 0.302, 0.0723, 0.6421], ["H", "4e", 0.473, 0.6384, 0.5051], ["Br", "4e", 0.3941, 0.1902, 0.4345]], "relaxed_in": "r²SCAN+rVV10", "starting_structure": "a measured one from the Crystallography Open Database"}, "values": {"mean_charges_e": {"Cu": 0.71, "C": 0.14, "N": -0.76, "H": 0.09, "Br": -0.63}, "charges_of_unlike_sites_e": {"C1": 0.52, "C2": 0.55, "C3": -0.01, "C4": 0.02, "C5": -0.02, "C6": -0.04, "C7": -0.04}, "mean_basin_volumes_Å3": {"Cu": 13.8, "C": 10.5, "N": 11.9, "H": 6.5, "Br": 37.5}}, "ground_state": {"method": "r²SCAN+rVV10", "program": "our DFT code", "energy_above_hull_meV_per_atom": 285, "magnetic_order": "none"}, "notes_on_the_results": {"notes": ["The remaining notes are on the crystal's structure and ground state.", "Its volume ends 6% smaller than in the measured structure from which it began. The calculation leaves out thermal and zero-point expansion."]}, "run_times": {"this_property": ["Our DFT code, r²SCAN+rVV10 single point with Bader charges (64 atoms, 72 k-points): 43 s on 16 vCPUs (AMD EPYC)."]}}